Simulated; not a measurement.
{"property": "XPS core-level shifts at a defect", "host": "rutile SnO₂", "formula": "SnO2", "space_group": "P4_2/mnm", "defect": "Ga on a site of Sn next to Nb on a site of Sn", "symbol": "Ga_Sn–Nb_Sn(0)", "charge": 0, "series": ["Core-level shifts of Ga in rutile SnO₂", "Core-level shifts of Nb in rutile SnO₂", "Core-level shifts of the host's atoms around a guest on a site of Sn next to Nb on a site of Sn in rutile SnO₂"], "method": "Every value is calculated by DFT, and not measured, in the plane-wave PAW program VASP 6.6.1. The cell has 120 sites, on a lattice from r²SCAN in our DFT code, with one mean-value k-point, a cutoff of 410 eV, a finer grid for the density than usual and the PAW files Ga_d_GW, Nb_sv, O and Sn_d. The start is the lowest state of this charge in an earlier search of many sites, shapes and spins, in r²SCAN and HSE06. Its relaxation is in the meta-GGA r²SCAN, as a closed shell. That state's bonds, charges and core levels are used to choose at most three atoms, within 5.5 Å of the defect. On that structure, r²SCAN, the screened hybrid HSE06 and the GGA PBEsol give each one's binding energy as the difference of two total energies (ΔSCF), without and with a whole core hole. Its electron leaves the cell, the valence electrons relax, and the atoms and the other core electrons are held. The hole has no spin, and there is no spin–orbit coupling. Such an energy holds a constant of the PAW file, so only its shift is given, from a reference in the same supercell. Our own code aligns each cell with the perfect one by its far atoms' core levels, and takes out the potential of a charged defect's images, as Kumagai and Oba's point charges (Phys. Rev. B 89, 195205) in the crystal's calculated static permittivity. Bader charges are from critic2, with the smooth valence density summed in the whole density's basins, so they can differ from all-electron ones. The warm-ups start from neutral atoms' density, which in a charged cell draws a harmless warning from VASP's mixer (BRMIX).", "definitions": "A positive shift is to a higher binding energy. It's that between two peaks of one sample, with one Fermi level, in the limit of few defects. A defect that moves the Fermi level also moves all the peaks together, which isn't counted. A charged defect's own potential is counted, with no screening by free carriers or by a nearby defect of the other sign. The initial-state part is from the Kohn–Sham core level in the ground state, and the screening part is the rest, which is negative where the electrons screen the hole better than at the reference. The final state is the one that an SCF with a closed shell reached, and there are no satellites, widths or intensities. Few atoms lie beside a dilute defect, so a shift doesn't show that its peak could be seen. A small v is a vacancy.", "lab_check": "This method missed its lab check, whose mark was a mean miss of 25%. On 36 shifts of a host's atom with one or two known bonds changed, r²SCAN's mean miss was 0.63 eV, or 56% of the measured shifts' mean size (59% in HSE06 and 52% in PBEsol). Of the 34 that were measured at 0.3 eV or more, it gave 33 the right sign and 1 almost no shift, but it gave the smaller shift of Si–H in silicon the wrong sign. All are lines of O, C, Si, Ge or As, so no metal's line was checked, and none was measured at a lone defect in a bulk crystal. They are of the same bond at a surface, at an interface or in a film, where its strain, screening and charge differ. Our shift was too large in 13 of the 14 where our defect was charged (mostly O–H), and too small in 15 of the 22 where it was neutral. On 6 shifts between two forms of a guest, mostly in heavily doped or implanted samples, r²SCAN's mean miss was 2.55 eV (89%), with every sign right. Most of that miss is from two shifts in SiO₂ between forms of opposite charge, which it made about 2.5 times too large.", "known_error": "In our tests in r²SCAN, a cell about twice as large moved 35 shifts at 16 charged defects by a mean 0.02 eV (1.5% of their mean size) and at most 0.08, and 12 shifts at 6 neutral ones by a mean 0.04 eV (6%) and at most 0.15, at a deep defect in silicon. A cutoff of 600 eV with harder PAW files for the light elements moved 20 shifts by a mean 0.01 eV (0.7%). Like atoms' core levels in the perfect cells differ by up to 0.04 eV, and mostly by under 0.01, so a shift of under 0.1 eV means little. Searching 61 defects again, with three times the random moves, found a lower state at 7 of their 183 stable charges (4%).", "lines": [{"line": "Ga 2p", "atom": "Ga1", "which": "the defect's own Ga", "neighbours_in_r²SCAN": "6 O at 1.96 to 2.18 Å", "Bader_charge_in_r²SCAN_e": 2.01, "against": "the line of Ga_Sn(-1) in the same crystal", "shift_eV": {"r²SCAN": 0.77, "HSE06": 0.78, "PBEsol": 0.73}, "agreement_between_methods": "The three methods agree on the sign. They span 0.05 eV, or 7% of their mean size.", "parts_in_r²SCAN_eV": {"initial_state": 0.82, "screening": -0.05}, "alignment_and_images_included_in_r²SCAN_eV": 0.3, "reference_sites_in_r²SCAN": [{"neighbours": "6 O at 2.01 Å", "Bader_charge_e": 2.02}]}, {"line": "Nb 3d", "atom": "Nb2", "which": "the defect's own Nb", "neighbours_in_r²SCAN": "6 O at 1.92 to 2.08 Å", "Bader_charge_in_r²SCAN_e": 2.88, "against": "the line of Nb_Sn(+1) in the same crystal", "note": "With the hole in the reference the lowest empty level lies only 0.14 eV in PBEsol above the highest filled one, at this k-point. So some charge may have fallen towards that hole, or another final state may lie close by, and this shift is less sure.", "shift_eV": {"r²SCAN": -0.56, "HSE06": -0.59, "PBEsol": -0.52}, "agreement_between_methods": "The three methods agree on the sign. They span 0.07 eV, or 13% of their mean size.", "parts_in_r²SCAN_eV": {"initial_state": -0.6, "screening": 0.04}, "alignment_and_images_included_in_r²SCAN_eV": -0.41, "reference_sites_in_r²SCAN": [{"neighbours": "6 O at 1.99 to 2.01 Å", "Bader_charge_e": 2.9}]}, {"line": "O 1s", "atom": "O4", "which": "the O whose bonds the defect changes most, or one of several such, which is on or near a site of its own, 1.9 Å from the nearest part of the defect", "neighbours_in_r²SCAN": "1 Nb at 1.92 Å, 1 Sn at 2.09 Å and 1 Ga at 2.17 Å", "Bader_charge_in_r²SCAN_e": -1.22, "against": "the line of O in the perfect crystal", "shift_eV": {"r²SCAN": -0.05, "HSE06": -0.03, "PBEsol": -0.04}, "agreement_between_methods": "The three methods agree that it's within 0.1 eV of zero. They span 0.02 eV.", "parts_in_r²SCAN_eV": {"initial_state": 0.25, "screening": -0.3}, "alignment_and_images_included_in_r²SCAN_eV": -0.12, "reference_sites_in_r²SCAN": [{"neighbours": "3 Sn at 2.06 to 2.07 Å", "Bader_charge_e": -1.29}]}], "structure_in_r²SCAN": {"shape": "One Ga lies on a 6-fold site of Sn, with 6 O at 1.96 to 2.18 Å. One Nb lies on a 6-fold site of Sn, with 6 O at 1.92 to 2.08 Å. Those two atoms are 3.17 Å apart.", "largest_force_eV_per_Å": 0.02, "triplet_above_the_closed_shell_at_this_structure_and_k_point_eV": 2.66, "nearest_and_most_shifted_atoms": {"columns": "atom, x, y and z (Å from the defect's middle), Bader charge (e), and initial-state shift (eV; Ga 2p, Nb 3d, O 1s and Sn 3d) from its own site in the perfect crystal, or for one of the defect's own atoms from its reference", "rows": ["Ga1 0.002 -0.002 1.584 +2.01 +0.82", "Nb2 -0.002 0.002 -1.584 +2.88 -0.60", "O3 -0.914 0.916 -0.168 -1.21 +0.25", "O4 0.908 -0.910 -0.161 -1.22 +0.25", "O5 0.909 -0.911 3.069 -1.29 -0.34", "O6 -0.910 0.913 3.067 -1.29 -0.34", "O7 1.391 1.396 1.478 -1.27 -0.17", "O8 -1.394 -1.393 1.478 -1.27 -0.17", "O9 1.422 1.421 -1.703 -1.26 +0.24", "O10 -1.424 -1.419 -1.703 -1.26 +0.24", "O11 -0.903 0.908 -3.221 -1.28 +0.03", "O12 0.900 -0.904 -3.221 -1.28 +0.03", "Sn13 -0.002 0.002 4.676 +2.58 -0.13", "Sn14 -0.002 0.002 -4.880 +2.58 +0.11", "O15 3.302 -1.460 1.488 -1.29 -0.03", "O16 1.453 -3.308 1.489 -1.29 -0.01"]}, "references": {"Ga_Sn(-1)": "One Ga lies on a 6-fold site of Sn, with 6 O at 2.01 Å.", "Nb_Sn(+1)": "One Nb lies on a 6-fold site of Sn, with 6 O at 1.99 to 2.01 Å."}, "primitive_cell_Å": ["0.0000 0.0000 3.2007", "4.7596 0.0000 0.0000", "0.0000 4.7596 0.0000"], "supercell_matrix": [[-2, 2, -1], [2, -1, -2], [-2, -2, 1]], "nearest_image_Å": 12.4}, "run_times": ["r²SCAN relaxation in VASP, with core levels and a triplet's single point, 3 runs (120 atoms): 549 to 819 s each on 16 vCPUs (AMD EPYC, Intel Xeon).", "r²SCAN relaxation of the perfect cell in VASP, with core levels (120 atoms): 289 s on 16 vCPUs (AMD EPYC).", "r²SCAN single point in VASP, and its Bader charges in critic2, 4 runs (120 atoms): 279 to 354 s each on 16 vCPUs (AMD EPYC, Intel Xeon).", "r²SCAN single points without a core hole and with each, in VASP, from a semilocal warm-up, 4 runs (120 atoms): 480 to 1,182 s each on 16 vCPUs (AMD EPYC).", "HSE06 single point without a core hole, in VASP, from a semilocal warm-up, 4 runs (120 atoms): 809 to 867 s each on 16 vCPUs (AMD EPYC).", "HSE06 single point with a core hole, in VASP, from a semilocal warm-up, 6 runs (120 atoms): 551 to 898 s each on 16 vCPUs (AMD EPYC, Intel Xeon).", "PBEsol single points without a core hole and with each, in VASP, from a semilocal warm-up, 4 runs (120 atoms): 224 to 689 s each on 16 vCPUs (AMD EPYC, Intel Xeon).", "PBEsol single point without a core hole, in VASP, from a semilocal warm-up (120 atoms): 115 s on 16 vCPUs (AMD EPYC)."]}